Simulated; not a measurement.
{"formula": "Sc8NiSn2", "space_group": "C2/m", "property": "relaxed structure and formation energy", "method": {"name": "r²SCAN", "program": "dft", "known_error": "On alloys and other crystals with few anions or none in our tests, it missed measured formation enthalpies by 0.05 eV per atom and volumes by 1.5% on average. Its competing phases and elements may have used any of our builds. Put on one zero, their energies agreed within 0.13 meV per atom in nine of ten, but about one magnetic run in fifty ended in another state."}, "notes": ["A learned potential took the relaxation's first steps, and DFT finished it. No distortion of lower symmetry was looked for, except any that an order of spins or orbitals brings, so the crystal may be unstable against one.", "The values with spin–orbit coupling rest on a further run, with no atom moved and the spins started along c. All the others leave it out.", "The hull is built from a list of measured and predicted phases of these elements, in the same method. Most of those were relaxed by a learned potential and then loosely by DFT, which in a few left the potential's cell as it was.", "In our tests the cohesive energies of 22 transition metals missed by 0.4 eV per atom on average, and a compound carries its elements' errors in proportion.", "The states at the Fermi level are averaged over about 0.1 eV.", "A label such as Sc1 counts that element's sites, in the structure's order.", "The formation energy is relative to hcp Sc (ferromagnetic in r²SCAN, unlike the real metal; the moments lower that metal by about 40 meV per Sc atom), ferromagnetic fcc Ni and grey Sn.", "Our list of phases has no other structure of this formula, so none was compared.", "r²SCAN puts grey tin, the reference for Sn, about 0.1 eV per atom too far below white tin, the metal (against the real difference in Mehl et al., arXiv:2010.07168). So a metal's formation energy can be about 0.1 eV too high for each Sn atom, as our fit to measured intermetallics also finds, with a wide scatter. That changes its energy above the hull only where elemental Sn is a competing phase."], "caution": "Some of these results are doubtful; see the notes after them.", "structure": {"cell": {"a": 16.947, "b": 4.941, "c": 6.211, "beta": 110.36}, "sites": [["Sc", "4i", 0.0882, 0, 0.746], ["Sc", "4i", 0.1402, 0, 0.3175], ["Sc", "4i", 0.2879, 0, 0.8708], ["Sc", "4i", 0.4902, 0, 0.7584], ["Ni", "2a", 0, 0, 0], ["Sn", "4i", 0.3272, 0, 0.3732]], "relaxed_in": "r²SCAN", "before_relaxation": {"source": "a calculated one from the Alexandria database", "space_group": "C2/m", "cell": {"a": 17.143, "b": 4.915, "c": 6.248, "beta": 110.78}, "sites": [["Sc", "4i", 0.0903, 0, 0.7504], ["Sc", "4i", 0.141, 0, 0.3215], ["Sc", "4i", 0.2892, 0, 0.8709], ["Sc", "4i", 0.4899, 0, 0.7574], ["Ni", "2a", 0, 0, 0], ["Sn", "4i", 0.3258, 0, 0.3725]]}}, "values": {"formation_energy_eV_per_atom": -0.366, "energy_above_hull_meV_per_atom": 102, "cohesive_energy_eV_per_atom": 4.31, "band_gap_eV": 0.0, "states_at_fermi_level_per_eV_per_atom": 0.87, "unenhanced_sommerfeld_coefficient_mJ_per_K2_per_mol_of_atoms": 2.05, "density_g_per_cm3": 4.47, "volume_Å3_per_atom": 22.16, "magnetic_order": "ferromagnetic", "kind_of_order_is_decided_in_this_method": false, "net_moment_μB_per_formula_unit": 1.88, "formation_energy_with_spin_orbit_eV_per_atom": -0.366, "band_gap_with_spin_orbit_eV": 0.0, "states_at_fermi_level_with_spin_orbit_per_eV_per_atom": 0.86, "dimensions_of_bonding": 3, "is_polar": false, "nearest_neighbours_Å": {"Sc–Ni": 2.5, "Sc–Sn": 2.96}, "neighbours": {"Sc1": "1 Ni at 2.52 Å, 8 Sc at 2.99 to 3.56 Å and 2 Sn at 3.07 Å", "Sc2": "1 Ni at 2.50 Å, 3 Sn (2 at 3.06 and 1 at 3.07 Å) and 7 Sc at 3.08 to 3.48 Å", "Sc3": "4 Sn (1 at 2.96, 2 at 3.19 and 1 at 3.38 Å) and 10 Sc at 3.15 to 3.73 Å", "Sc4": "2 Ni at 2.86 Å, 8 Sc at 2.90 to 3.73 Å and 2 Sn at 2.96 and 3.47 Å", "Ni": "8 Sc (2 at 2.50, 2 at 2.52 and 4 at 2.86 Å) [distorted cube]", "Sn": "11 Sc at 2.96 to 3.47 Å"}, "lowest_mixture_of_other_formulas": [{"formula": "Sc3Sn", "space_group": "P6_3/mmc", "share_of_atoms": 0.654, "formation_energy_eV_per_atom": -0.509, "structure_is_from": "the Materials Project"}, {"formula": "Sc12Ni5Sn", "space_group": "Immm", "share_of_atoms": 0.327, "formation_energy_eV_per_atom": -0.408, "structure_is_from": "Alexandria"}, {"formula": "Sc", "share_of_atoms": 0.018}], "energy_above_that_mixture_meV_per_atom": 102}, "notes_on_the_results": {"notes": ["The magnetic order is undecided, since the lowest states are too close to rank with confidence. DFT often gives a metal weak moments that the real one lacks, so this one's may not be real."]}, "run_times": {"relaxation_and_ground_state": ["The learned potential PET-OMat, first guess at the structure, which DFT may not use (11 atoms): 24 s on 4 vCPUs (AMD EPYC).", "r²SCAN single point, 2 runs (11 atoms): 23 s (144 k-points, light settings) and 36 s (48 k-points, spin-polarised) on 4 vCPUs (Intel Xeon).", "r²SCAN single point, 31 runs (spin-polarised): from 9 s (11 atoms, 160 k-points, light settings) to 1.9 min (22 atoms, 80 k-points, light settings) on 16 vCPUs, summing to 29 min.", "r²SCAN relaxation (11 atoms, 200 k-points, spin-polarised, 8 steps): 67 s on 16 vCPUs (Intel Xeon).", "r²SCAN single point with band energies (11 atoms, 384 k-points, bands at 264 k-points, spin-polarised): 79 s on 16 vCPUs (Intel Xeon).", "r²SCAN single point with density of states (11 atoms, 72 k-points, 576-point k-mesh for the density of states, spin-polarised): 12 s on 16 vCPUs (AMD EPYC).", "r²SCAN+SOC single point with density of states (11 atoms, 72 k-points, 576-point k-mesh for the density of states): 2.1 min on 16 vCPUs (Intel Xeon).", "Together these used 9.0 vCPU-hours."]}}